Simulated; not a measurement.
{"formula": "LaAg3", "space_group": "P6_3/mmc", "property": "optical response and colour of a metal", "method": {"name": "r²SCAN", "program": "dft", "known_error": "In our tests on 21 metals, its reflectance near 633 nm missed the measured one by 4 percentage points in the median, but by 19 to 28 in copper, TiN and AuAl₂, and in an earlier test by 38 in VN."}, "notes": ["The spectrum is that of independent particles, without local fields or spin–orbit coupling. The free electrons' damping isn't calculated, but taken as 0.1 eV. The transitions between bands are smeared by 0.1 eV, and their lifetimes, which would smooth peaks and dips, are left out.", "A reflectance is a flat surface's at normal incidence, and the colour is that of its mirror reflection in daylight. They and ε are means over polarisations. The film is free-standing and has that mean ε, and the sunlight is AM1.5G. The sphere is far smaller than the wavelength, and a value for a range is a mean over photon energy.", "r²SCAN puts the filled d bands of Ag too high, so any transitions from them begin too low, in a true metal by some tenths of an eV. r²SCAN misplaces the f levels of La, so the transitions from or to them are unreliable.", "The lowest plasmon is taken as the first energy at which ε₁ rises through zero with an ε₂ under 2, or under 5 if that zero is sharp. The strongest peak of energy loss can lie far higher. Over 8 eV ε₁ often grazes zero, so the plasmon can be many eV wide, and another zero could have counted. Its energy hasn't been tested against measurement."], "caution": "The crystal's structure or ground state is in some doubt; see the notes after the results.", "structure": {"cell": {"a": 6.678, "c": 4.815}, "sites": [["La", "2c", "1/3", "2/3", 0.25], ["Ag", "6h", 0.8562, 0.7124, 0.25]], "relaxed_in": "r²SCAN", "starting_structure": "a guess, made by putting other elements into a known structure and scaling its cell"}, "values": {"unscreened_plasma_energy_of_free_electrons_eV": 3.89, "least_unscreened_plasma_energy_over_polarisations_eV": 3.8, "polarisation_of_plasmon_and_onset": "none, as they are those of the mean ε", "lowest_plasmon_eV": 9.51, "interband_onset_eV": null, "reflectance_percent": {"450 nm": 52, "550 nm": 58, "633 nm": 70, "650 nm": 71}, "permittivity_at_633_nm": {"ε1": -12, "ε2": 11}, "interband_ε2": {"0.5 eV": 21, "0.75 eV": 42, "1 eV": 55, "1.25 eV": 39, "1.5 eV": 27, "2 eV": 10, "3 eV": 4.7, "5 eV": 8.8}, "plasmonic_quality_−ε1/ε2_at_633_nm": 1.1, "colour_CIELAB": {"L*": 82, "a*": 5, "b*": 9, "C*": 10}, "sunlight_absorbed_by_an_opaque_piece_percent": 36, "daylight_through_a_10_nm_film_percent": 41, "width_of_hyperbolic_range_eV": 0.0, "absorption_of_a_small_sphere_in_water_um2_per_um3": {"400 to 700 nm": 32, "700 to 1350 nm": 4.1}, "mean_interband_ε2_from_800_to_2500_nm": 39}, "ground_state": {"method": "r²SCAN", "program": "dft", "energy_above_hull_meV_per_atom": 76, "magnetic_order": "none"}, "notes_on_the_results": {"notes": ["The free electrons' plasma energy is 3.89 eV (3.8 across c and 4.1 along c). The mean ε₁ first rises through zero at 0.58 eV, but with an ε₂ of 29 that is too damped to count as a plasmon. The lowest zero that is sharp, or has little loss, is the plasmon at 9.51 eV.", "Up to 8 eV, the mean ε₂ of the transitions between bands has local peaks of 59 at 0.9 eV and 10 at 4.8 eV. It is already over 1 at 0.3 eV, the lowest energy that is looked at, so no onset is given. A clear window, in which it stays under 1 just above the plasmon, is looked for only where the plasmon lies under 5 eV.", "At 633 nm, by axis, ε is −15 + 13i across c and −6.9 + 6.8i along c. Depending on the polarisation, it reflects 74% across c and 64% along c, a contrast of 10 points.", "Between 0.5 and 5 eV, a small sphere of it in water absorbs with its most prominent peak at 3.14 eV, where its cross-section for each volume is 63 μm² per μm³ and ε is −2.7 + 4.0i for the polarisation that absorbs most. The sphere's plasmon needs ε₁ near −3.5 and a small ε₂.", "From 2.38 eV to 3.64 eV, ε₁ is negative for one polarisation and positive for another, and that is the widest of several such stretches. But to count as hyperbolic it has to be larger in size than ε₂ in both, and no such range is 0.05 eV wide. Within that stretch it comes nearest at 3.20 eV, where ε is −2.2 + 3.9i across c and 3.3 + 5.9i along c.", "The remaining notes are on the crystal's structure and ground state.", "Another structure of this formula, one from OQMD in space group Cmcm, lies 70 meV per atom below the crystal."]}, "run_times": {"this_property": ["r²SCAN single point with independent-particle optics (8 atoms, 441 k-points, 146 bands, k·p interpolation between the k-points): 59 s on 4 vCPUs (Intel Xeon)."]}}